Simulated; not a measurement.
{"material": "amorphous Sb₂₅Se₄₄S₃₁", "family": "infrared chalcogenide glasses", "design": {"base": "Se", "second": "S", "second_percent": 31, "third": "Sb", "third_percent": 25, "fourth": null, "fourth_percent": 0}, "nominal_atomic_percent": {"S": 31.0, "Sb": 25.0, "Se": 44.0}, "method": "One cell of this glass. A learned potential (a NEP) made a melt of about 100 atoms at 1400 K. The DFT code then cooled it on r²SCAN+rVV10's own forces, from 1200 to 300 K at 14 K/ps under 0.3 GPa, at Γ, with large-core PAW datasets, a cutoff of 300 eV, a smearing of 0.15 eV, steps of 7 fs and a loose convergence of the electrons. It then relaxed the atoms and the volume at 0 K, with its usual datasets. One cell's values scatter about the glass's. The load was chosen to bring six trial glasses near their measured densities when a learned potential cooled them. So fast a quench leaves more disorder than a real glass has, and the composition may really crystallise or unmix. The DFT code calculated the cells in r²SCAN+rVV10 at Γ, without spin. A cell counts as relaxed if no force is over 0.15 eV/Å. A learned potential proposes how the ions follow a strain or a field, and directions in which it slides are pinned. That can leave one cell's modulus a fifth too high. The moduli are Voigt's averages, an upper bound. Neighbours are counted within 0.4 Å of the sum of their covalent radii but not across four-membered rings, and their means are over the atoms. The mean bond length averages each kind of bond's median. The formation energy is from the elements' crystals, in the same build and at the same cutoff but on their own k-meshes, with no correction. The electrons' responses are plain r²SCAN's. ε∞ and the Born charges are by perturbation theory, on a shifted 2×2×2 mesh. The spectrum is the DFT code's, of independent electrons on a 2×2×2 mesh, with the empty bands raised by HSE06's shift. Tauc's line is fitted where α is 100,000 to 400,000 per cm. The index is at 1550 nm, from that spectrum alone. The index leaves out the defects' absorption, below the Tauc gap or under 0.25 eV in r²SCAN. From that cut up to the foot of the range of Tauc's fit, or to 0.2 eV above the cut if that is higher, ε₂ is capped by a curve of Tauc's form, (1 − cut/E)², which is scaled to meet the spectrum there, so that ε₂ falls to zero with no step. That shape is a choice. The cut, and the share of ε₂ that the cap keeps, are the whole glass's. A nearly gapless cell's index can be a fifth from the others'. In plain r²SCAN this cell's gap is 1.22 eV at Γ, but 1.15 eV on the spectrum's mesh, so a gap at Γ overstates its band gap.", "check_against_measurements": "None of these values has been checked against measurements.", "atoms_in_the_cell": {"S": 32, "Sb": 26, "Se": 45}, "density_g_per_cm3": 4.186, "youngs_modulus_gpa": null, "mean_coordination": 2.35, "mean_bond_length_angstrom": 2.473, "formation_energy_ev_per_atom": -0.082, "static_dielectric_constant": 15.746, "refractive_index": 2.77, "tauc_gap_ev": 1.612, "bulk_modulus_gpa": null, "shear_modulus_gpa": null, "electronic_dielectric_constant": 7.887, "hse06_gap_between_levels_at_gamma_ev": 1.689, "failures": [], "structure_relaxed_by_dft": {"cubic_cell_side_angstrom": 14.538, "positions_angstrom": {"S": [[12.568, 9.896, 6.545], [0.223, 1.005, 3.043], [13.956, 10.149, 10.038], [3.319, 3.53, 4.796], [0.92, 8.578, 13.517], [11.096, 8.888, 5.563], [9.57, 5.676, 11.305], [9.292, 4.141, 4.234], [2.623, 3.571, 1.111], [13.76, 2.805, 7.382], [3.455, 0.954, 10.556], [13.89, 6.369, 5.948], [14.068, 3.43, 14.355], [2.435, 1.36, 8.854], [4.782, 6.303, 3.056], [6.037, 5.564, 13.041], [1.449, 10.219, 10.253], [13.761, 11.655, 13.123], [11.862, 2.031, 7.516], [0.884, 13.443, 11.076], [8.534, 13.613, 7.325], [9.584, 12.279, 14.531], [10.777, 13.979, 3.122], [0.223, 14.32, 1.384], [0.325, 3.529, 10.812], [11.187, 4.618, 4.839], [8.864, 4.227, 0.069], [13.944, 13.165, 7.835], [14.221, 10.364, 1.868], [11.066, 8.985, 12.002], [14.384, 14.472, 4.744], [5.459, 7.003, 7.226]], "Sb": [[8.214, 10.66, 5.434], [12.806, 3.308, 12.211], [0.096, 6.139, 14.26], [1.836, 2.827, 13.444], [9.555, 14.269, 9.539], [5.766, 3.134, 4.645], [13.298, 12.573, 10.167], [14.483, 1.562, 9.409], [13.914, 8.115, 7.693], [7.052, 5.806, 0.678], [7.977, 4.017, 12.32], [1.718, 6.993, 10.822], [6.406, 13.256, 8.464], [14.252, 7.808, 3.98], [13.357, 9.508, 14.237], [9.309, 1.218, 2.299], [2.309, 11.83, 4.037], [6.112, 5.621, 9.117], [10.535, 6.83, 13.199], [4.201, 8.653, 8.532], [1.822, 12.769, 7.709], [3.029, 5.995, 4.738], [11.728, 13.016, 1.091], [7.216, 13.867, 12.332], [1.61, 11.503, 12.49], [3.674, 1.597, 2.093]], "Se": [[6.027, 2.734, 2.033], [2.12, 13.204, 1.075], [6.429, 9.94, 9.022], [3.883, 4.22, 8.899], [7.253, 0.89, 10.159], [12.294, 6.853, 2.413], [4.969, 12.166, 4.132], [6.96, 9.103, 3.744], [4.227, 7.687, 10.956], [8.179, 12.092, 1.673], [7.309, 3.777, 7.643], [7.209, 14.273, 1.729], [3.27, 9.62, 0.994], [12.21, 10.914, 2.659], [8.04, 8.052, 14.032], [9.488, 9.069, 1.128], [10.723, 3.223, 9.028], [11.211, 1.269, 14.014], [10.604, 8.81, 9.849], [11.855, 7.032, 8.915], [1.946, 14.469, 5.655], [4.883, 0.222, 6.895], [13.006, 0.546, 12.652], [9.245, 8.735, 6.831], [2.172, 5.756, 8.497], [6.459, 5.638, 4.314], [3.364, 9.498, 3.325], [1.827, 10.579, 6.28], [8.85, 12.209, 10.871], [12.462, 4.594, 3.032], [9.441, 4.791, 7.821], [8.922, 1.997, 4.763], [5.951, 10.875, 6.843], [13.133, 6.156, 12.144], [5.344, 10.91, 0.696], [2.355, 5.493, 13.004], [3.747, 0.206, 14.412], [4.833, 12.548, 11.793], [9.449, 1.388, 12.447], [1.25, 6.059, 2.864], [5.767, 10.702, 12.97], [4.423, 2.884, 11.536], [5.625, 1.711, 13.218], [5.758, 14.336, 4.737], [8.888, 7.926, 3.083]]}}, "notes_on_the_results": {"why_null": "Values of youngs_modulus_gpa, bulk_modulus_gpa and shear_modulus_gpa that aren't known to be sound are left out."}, "run_times": ["melt and quench on a learned NEP in LAMMPS, and an anneal on PET-MAD-S 1.6, of which only 4 hot melts are used here, 6 runs (97 to 103 atoms): 915 to 1,044 s each on 4 vCPUs (AMD EPYC, Intel Xeon).", "r²SCAN+rVV10 dynamics in the DFT code, for one of a quench's four stages, 16 runs (97 to 103 atoms): 238 to 425 s each on one H100.", "r²SCAN+rVV10 relaxation, 4 runs (97 to 103 atoms): 343 to 368 s each on 8 vCPUs (Intel Xeon).", "r²SCAN optical spectrum and HSE06 levels in the DFT code, 4 runs (97 to 103 atoms): 138 to 670 s each on 16 vCPUs (AMD EPYC, Intel Xeon).", "r²SCAN+rVV10 elastic constants in the DFT code, with the ions' moves proposed by the learned potential PET-MAD-S 1.6, 4 runs (97 to 103 atoms): 244 to 419 s each on 16 vCPUs (AMD EPYC, Intel Xeon).", "r²SCAN response to a field in the DFT code, 4 runs (97 to 103 atoms): 18 to 25 s each on one H100.", "r²SCAN+rVV10 force constants in the DFT code, along moves proposed by the learned potential PET-MAD-S 1.6, 4 runs (97 to 103 atoms): 181 to 238 s each on 16 vCPUs (AMD EPYC)."]}